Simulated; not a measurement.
{"material": "amorphous SiO₂/largely crystalline HfO₂ with an oxide layer of 50% Dy and 50% La", "family": "dipole layers between amorphous silica and largely crystalline hafnia", "design": {"dopant": "La", "codopant": "Dy", "share": 50}, "added_cations_1e14_per_cm2": {"Dy": 3.63, "La": 3.63}, "method": "Learned potentials made this structure. NEP89 quenched the two films, and PET-MAD relaxed them, and then, with every mass set to 25 u, melted the middle of the stack at 5000 K, held it at 3200 K for 4.5 ps, cooled it to 1400 K in 9 ps and then to 100 K, and relaxed it. r²SCAN in our DFT code at 500 eV (PAW, Γ point, dipole correction) then relaxed it for up to 12 steps, towards 0.12 eV/Å. Atoms tagged 0 stayed where the potentials put them, and those tagged 2 moved as one body. The undoped stacks' and crystalline oxides' values were calculated beforehand in our DFT code, with the same PAW files. A threshold shift is the vacuum step of a blank, which is the same stack with a layer of HfO₂, less this stack's. The learned potential is poor for open 4f shells, so it melted Y in place of Dy, and only the DFT relaxation tells the two apart. There Dy is trivalent, with its 4f electrons held in the core, so their levels are left out of the gap.", "check_against_measurements": "This method missed its check: for six elements, differences between mean shifts were 0.32 V off, where 0.25 was allowed and predicting no change gives 0.44. That supports a large change's direction, and not its size. The other quantities are unchecked. Measured with Dy alone, in other stacks: about −0.25 V from a 1 nm cap, of which an unknown share reached the interface (Van Elshocht et al., Journal of Vacuum Science and Technology B 27, 209, 2009).", "limits": "There is no silicon channel, gate metal or fixed charge, and the layer was put at the interface by hand. The potentials have no explicit long-range electrostatics. PET-MAD's energies favour large dipoles more than r²SCAN's do, so it probably exaggerates differences between layers. The slab's free faces can set its gap. The melt's height is fixed by an assumed volume for each oxide, which the added thickness mostly repeats.", "note": "This is one small glass. Its step scatters from glass to glass by 0.6 to 1.2 V, depending on the layer, so only the mean of many is a prediction. A state's shares are as our DFT code divides it among the atoms, and another division would give other shares.", "caution": "Some of these results are doubtful; see the notes after them.", "zero_of_the_shifts": "The blank only adds HfO₂ to HfO₂, which should shift nothing, yet its vacuum step lies 0.26 ± 0.05 V from that of the stack with no layer, for an unknown cause. So the zero of these shifts is unsure by about that much, and those from the blank were mostly more negative than the measured ones.", "threshold_shift_of_all_cells_V": {"mean": -0.479, "standard_error": 0.073, "cells": 128, "mean_from_the_stack_with_no_layer": -0.215}, "r2SCAN": {"vacuum_step_hafnia_less_silica_eV": -0.926, "slab_gap_eV": 4.205, "highest_filled_state_shares": {"O": 0.93, "Si": 0.02, "Hf": 0.0, "La": 0.04, "Dy": 0.01}, "lowest_empty_state_shares": {"O": 0.41, "Si": 0.0, "Hf": 0.59, "La": 0.0, "Dy": 0.0}, "threshold_shift_V": -0.776, "largest_force_left_eV_per_angstrom": 0.106, "dopants": {"Dy": {"effective_coordination_number": 5.46, "oxygen_bond_angstrom": 2.266, "share_of_its_oxygens_on_Si": 0.61, "share_of_its_oxygens_on_Hf": 0.39}, "La": {"effective_coordination_number": 6.16, "oxygen_bond_angstrom": 2.477, "share_of_its_oxygens_on_Si": 0.48, "share_of_its_oxygens_on_Hf": 0.65}}, "Si_O_Si_bridges": 40, "oxygens_on_one_Si": 16, "O_O_bonds": 0}, "structure_from_the_learned_potentials": {"cell_angstrom": [10.5, 10.5, 29.0], "elements": "O O O O O Si Si Si Si O Si Si O O O O O O O O Si Si O O Si Si O O O O Si O O Si Si O O Si O O Si Si Si Si O Si O O O O O O Si Si O O O Si O O O O O Si O O O O O Si O O Hf O Hf Hf Hf Hf O O O O O O O O O O O Hf O O O O O O O O O O O O O O Hf Hf Hf O O O O O Hf Hf Hf O O O O O Hf Hf Hf Hf Hf Hf O Hf O Hf Hf O O O O O Hf Hf O O Hf O O O O La O O La O O Dy O O Dy O O O O La La Dy O Dy", "tags": "01101001111001001110010101100011110000111111101110000111000000000011100122111121112121122122212112121221121221212121121212212222112211112122211211111111111111111111", "positions_angstrom": [[1.5, 6.109, 8.412], [9.136, 4.299, 12.276], [7.468, 2.17, 12.202], [9.453, 1.032, 5.085], [10.359, 7.475, 9.949], [4.208, 8.184, 6.09], [9.647, 2.476, 5.88], [9.249, 7.727, 13.843], [0.543, 7.301, 11.454], [3.927, 9.455, 10.47], [7.952, 5.116, 9.224], [3.072, 6.487, 8.279], [7.533, 4.379, 7.782], [9.876, 8.057, 12.322], [8.498, 3.562, 5.467], [2.8, 2.696, 7.404], [2.249, 1.58, 9.7], [2.992, 4.169, 10.025], [1.928, 8.093, 11.454], [9.347, 2.106, 7.443], [7.524, 4.675, 6.195], [0.241, 4.252, 12.297], [7.769, 8.031, 7.524], [0.773, 3.198, 11.2], [6.704, 9.218, 7.554], [10.48, 6.444, 8.644], [6.681, 4.695, 12.874], [3.265, 4.152, 5.32], [8.193, 6.123, 5.811], [9.105, 8.671, 5.284], [2.315, 2.88, 10.704], [3.21, 2.683, 12.04], [9.042, 0.122, 9.533], [6.622, 0.755, 12.137], [9.963, 10.041, 5.597], [0.976, 9.902, 5.077], [5.645, 8.907, 6.369], [2.952, 1.328, 8.269], [5.773, 0.877, 10.736], [2.486, 0.684, 14.076], [6.967, 5.789, 14.166], [3.5, 7.99, 11.004], [7.68, 3.742, 11.93], [2.721, 9.916, 14.948], [9.606, 5.146, 9.009], [2.338, 2.895, 5.848], [5.649, 6.584, 14.622], [3.616, 6.848, 9.802], [7.364, 4.057, 10.359], [3.351, 7.867, 7.444], [0.69, 3.065, 5.716], [9.98, 10.101, 7.219], [4.397, 5.188, 5.958], [5.042, 10.366, 9.741], [6.1, 9.233, 9.1], [7.775, 7.112, 13.441], [5.934, 4.643, 5.755], [2.359, 10.478, 5.692], [3.961, 5.355, 7.527], [3.424, 9.337, 5.27], [2.252, 0.192, 7.325], [2.692, 1.472, 5.098], [4.458, 0.77, 8.533], [8.807, 7.499, 6.417], [10.143, 7.243, 7.28], [4.354, 6.725, 5.344], [0.776, 5.771, 11.896], [7.575, 6.589, 9.733], [1.642, 8.711, 14.84], [9.003, 0.622, 8.0], [7.481, 0.161, 7.571], [1.833, 3.263, 16.343], [4.005, 4.972, 23.494], [5.155, 3.221, 23.919], [1.823, 10.469, 18.239], [9.971, 4.975, 19.876], [7.439, 3.283, 18.3], [4.705, 9.072, 16.949], [10.405, 3.231, 23.923], [3.322, 4.643, 18.694], [0.993, 6.647, 20.203], [9.203, 8.114, 17.727], [2.713, 3.229, 23.869], [5.733, 3.2, 20.262], [5.476, 4.972, 22.105], [3.569, 4.732, 13.75], [0.863, 3.256, 20.322], [5.474, 8.474, 22.102], [10.402, 10.23, 23.918], [10.128, 8.464, 19.651], [7.96, 10.228, 23.868], [8.002, 8.478, 21.911], [5.476, 1.476, 22.1], [3.193, 1.677, 18.827], [2.71, 10.226, 23.865], [8.482, 2.451, 16.872], [3.036, 10.339, 16.538], [2.754, 1.481, 21.91], [9.059, 10.28, 19.412], [2.752, 8.48, 21.906], [4.107, 8.998, 14.802], [5.152, 10.224, 23.915], [5.15, 6.722, 23.917], [3.762, 7.338, 17.08], [0.216, 8.219, 16.242], [1.34, 10.231, 22.392], [5.002, 1.352, 19.704], [8.003, 4.977, 21.913], [10.401, 6.727, 23.919], [5.954, 10.236, 20.397], [7.958, 6.731, 23.868], [3.744, 6.865, 19.796], [6.594, 3.225, 22.393], [10.004, 1.448, 20.071], [1.344, 3.231, 22.394], [6.283, 1.523, 18.243], [9.015, 6.808, 19.985], [8.005, 1.48, 21.912], [0.318, 10.163, 16.823], [7.962, 3.228, 23.87], [4.975, 8.447, 20.004], [4.003, 8.474, 23.491], [9.253, 8.477, 23.496], [2.214, 6.495, 18.432], [6.59, 6.724, 22.394], [9.256, 4.977, 23.497], [2.709, 6.729, 23.861], [4.008, 1.474, 23.494], [3.854, 9.716, 18.855], [4.912, 5.104, 19.86], [6.591, 10.226, 22.393], [0.225, 8.48, 22.106], [8.777, 3.057, 19.817], [1.339, 6.498, 16.534], [0.558, 1.623, 18.388], [6.227, 6.7, 20.307], [9.257, 1.48, 23.497], [1.936, 3.198, 18.303], [0.226, 1.483, 22.106], [2.754, 4.974, 21.908], [1.339, 6.728, 22.39], [1.272, 8.414, 18.343], [0.994, 10.25, 20.239], [0.224, 4.978, 22.104], [7.869, 5.124, 15.285], [4.388, 4.877, 11.645], [0.747, 4.898, 18.329], [4.35, 7.413, 12.233], [10.055, 4.546, 15.99], [6.438, 9.492, 15.978], [6.072, 8.424, 18.344], [7.502, 6.736, 18.356], [8.759, 4.94, 18.138], [5.762, 0.519, 13.447], [6.117, 8.903, 13.879], [10.158, 6.702, 14.676], [0.663, 3.869, 13.801], [7.414, 9.795, 11.996], [9.124, 8.968, 14.871], [3.194, 6.664, 14.824], [8.316, 0.056, 16.995], [2.56, 2.814, 14.192], [6.123, 4.914, 18.292], [8.301, 8.73, 10.316]]}, "structure_after_r2SCAN": {"cell_angstrom": [10.5, 10.5, 29.0], "elements": "O O O O O Si Si Si Si O Si Si O O O O O O O O Si Si O O Si Si O O O O Si O O Si Si O O Si O O Si Si Si Si O Si O O O O O O Si Si O O O Si O O O O O Si O O O O O Si O O Hf O Hf Hf Hf Hf O O O O O O O O O O O Hf O O O O O O O O O O O O O O Hf Hf Hf O O O O O Hf Hf Hf O O O O O Hf Hf Hf Hf Hf Hf O Hf O Hf Hf O O O O O Hf Hf O O Hf O O O O La O O La O O Dy O O Dy O O O O La La Dy O Dy", "tags": "01101001111001001110010101100011110000111111101110000111000000000011100122111121112121122122212112121221121221212121121212212222112211112122211211111111111111111111", "positions_angstrom": [[1.5, 6.109, 8.412], [9.254, 4.242, 12.335], [7.574, 2.128, 12.2], [9.453, 1.032, 5.085], [10.392, 7.501, 9.896], [4.208, 8.184, 6.09], [9.647, 2.476, 5.88], [9.305, 7.632, 13.727], [0.599, 7.326, 11.384], [4.019, 9.451, 10.524], [7.974, 5.104, 9.225], [3.072, 6.487, 8.279], [7.533, 4.379, 7.782], [9.907, 8.055, 12.228], [8.498, 3.562, 5.467], [2.8, 2.696, 7.404], [2.21, 1.552, 9.666], [3.078, 4.137, 9.928], [1.994, 8.097, 11.408], [9.347, 2.106, 7.443], [7.524, 4.675, 6.195], [0.364, 4.263, 12.221], [7.769, 8.031, 7.524], [0.82, 3.246, 11.07], [6.704, 9.218, 7.554], [10.484, 6.44, 8.63], [6.817, 4.61, 12.966], [3.265, 4.152, 5.32], [8.193, 6.123, 5.811], [9.105, 8.671, 5.284], [2.352, 2.879, 10.612], [3.279, 2.611, 11.9], [9.052, 0.123, 9.527], [6.687, 0.74, 12.087], [9.963, 10.041, 5.597], [0.976, 9.902, 5.077], [5.645, 8.907, 6.369], [2.952, 1.328, 8.269], [5.876, 0.902, 10.664], [2.535, 0.529, 13.882], [7.046, 5.776, 14.191], [3.57, 7.962, 10.98], [7.795, 3.707, 11.974], [2.788, 9.751, 14.737], [9.622, 5.138, 9.005], [2.338, 2.895, 5.848], [5.712, 6.571, 14.565], [3.655, 6.845, 9.768], [7.436, 4.064, 10.412], [3.351, 7.867, 7.444], [0.69, 3.065, 5.716], [9.98, 10.101, 7.219], [4.397, 5.188, 5.958], [5.082, 10.376, 9.732], [6.107, 9.219, 9.089], [7.826, 7.038, 13.334], [5.934, 4.643, 5.755], [2.359, 10.478, 5.692], [3.961, 5.355, 7.527], [3.424, 9.337, 5.27], [2.252, 0.192, 7.325], [2.692, 1.472, 5.098], [4.458, 0.77, 8.533], [8.807, 7.499, 6.417], [10.143, 7.243, 7.28], [4.354, 6.725, 5.344], [0.831, 5.79, 11.791], [7.581, 6.574, 9.713], [1.726, 8.525, 14.622], [9.003, 0.622, 8.0], [7.481, 0.161, 7.571], [1.926, 3.0, 16.136], [4.197, 4.628, 23.207], [5.347, 2.877, 23.631], [1.968, 10.179, 18.022], [10.11, 4.661, 19.636], [7.575, 2.968, 18.031], [4.824, 8.832, 16.693], [10.597, 2.886, 23.635], [3.472, 4.341, 18.434], [1.149, 6.316, 19.946], [9.34, 7.822, 17.475], [2.905, 2.884, 23.582], [5.913, 2.864, 19.968], [5.668, 4.628, 21.818], [3.846, 4.552, 13.604], [1.031, 2.942, 20.062], [5.667, 8.13, 21.815], [10.594, 9.885, 23.63], [10.238, 8.142, 19.388], [8.152, 9.884, 23.581], [8.194, 8.134, 21.624], [5.668, 1.131, 21.812], [3.363, 1.385, 18.583], [2.902, 9.881, 23.578], [8.606, 2.218, 16.556], [3.152, 10.137, 16.32], [2.946, 1.136, 21.623], [9.204, 9.959, 19.174], [2.945, 8.135, 21.618], [4.168, 8.839, 14.575], [5.344, 9.88, 23.628], [5.342, 6.378, 23.63], [3.82, 7.121, 16.832], [0.363, 7.964, 16.052], [1.533, 9.886, 22.105], [5.182, 0.994, 19.422], [8.196, 4.632, 21.626], [10.593, 6.382, 23.631], [6.165, 9.887, 20.112], [8.15, 6.387, 23.581], [3.92, 6.551, 19.513], [6.786, 2.88, 22.106], [10.146, 1.118, 19.827], [1.536, 2.887, 22.107], [6.468, 1.174, 17.971], [9.151, 6.482, 19.673], [8.197, 1.136, 21.624], [0.472, 9.893, 16.64], [8.154, 2.884, 23.582], [5.182, 8.105, 19.707], [4.195, 8.129, 23.204], [9.445, 8.133, 23.209], [2.365, 6.19, 18.182], [6.782, 6.38, 22.106], [9.448, 4.632, 23.21], [2.901, 6.385, 23.574], [4.2, 1.13, 23.206], [4.052, 9.447, 18.609], [5.084, 4.776, 19.572], [6.784, 9.881, 22.105], [0.417, 8.135, 21.819], [8.917, 2.697, 19.545], [1.45, 6.198, 16.27], [0.705, 1.322, 18.157], [6.416, 6.355, 19.999], [9.449, 1.135, 23.21], [2.083, 2.891, 18.093], [0.418, 1.139, 21.819], [2.946, 4.63, 21.621], [1.531, 6.384, 22.102], [1.41, 8.099, 18.097], [1.145, 9.92, 19.987], [0.416, 4.634, 21.817], [7.925, 5.283, 15.426], [4.575, 4.748, 11.508], [0.885, 4.597, 18.08], [4.44, 7.315, 12.155], [10.228, 4.323, 15.834], [6.529, 9.341, 15.724], [6.198, 8.058, 18.008], [7.655, 6.388, 17.944], [8.91, 4.588, 17.932], [5.77, 0.482, 13.346], [6.139, 8.801, 13.659], [10.23, 6.556, 14.464], [0.933, 3.864, 13.664], [7.466, 9.775, 11.937], [9.24, 8.852, 14.763], [3.273, 6.49, 14.592], [8.461, -0.194, 16.715], [2.764, 2.658, 14.062], [6.249, 4.573, 17.984], [8.346, 8.721, 10.275]]}, "notes_on_the_results": {"known_limit": "Where our DFT code holds a lanthanide's 4f shell in the core, it uses pslibrary's PAW files with an added f projector. That projector was set by agreement with VASP, so a repeat in VASP isn't wholly independent. "}, "run_times": ["melt and quench of 2 cells with the learned potential PET-MAD, 64 runs (164 atoms): 2,774 to 5,912 s each on 4 vCPUs (AMD EPYC, Intel Xeon).", "r²SCAN relaxation in our DFT code, 128 runs (164 atoms): 111 to 2,070 s each on 16 vCPUs (AMD EPYC, Intel Xeon).", "HSE06 single point in our DFT code, 4 runs (164 atoms): 469 to 1,177 s each on 16 vCPUs (AMD EPYC, Intel Xeon)."]}